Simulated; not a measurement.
{"formula": "AuGe13Si17P", "space_group": "Pm", "property": "orbital make-up of the electronic states", "method": {"name": "r²SCAN, with Löwdin's projections of the states", "program": "our DFT code", "known_error": "In our tests on 61 crystals, our DFT code and VASP agreed within 0.05 eV on a centre and 1 point on a share nine times in ten, but another choice of orbitals often changes a share by 10 to 60% of itself, and typically moves a centre by 0.1 eV, or by 0.3 for an early metal's d and 0.7 for a metal's p."}, "notes": ["Our DFT code projects the states on free atoms' orbitals, made orthogonal by Löwdin's method, and our own script averages over energy, so counts and shares are approximate.", "A shell's centre is the mean energy of the middle 80% of its filled states, over all its element's atoms, and its marks are the means around their 10% and 90% points. Its count includes its share of the bonds, so a formally empty shell has one too.", "Energies are from the Fermi level, and states are counted down to −12 eV, or −17 for Ge 4s, Ge 4p, Si 3p and P 3p. A shell may have gaps between its marks, so its centre is a mean and needn't be a level. Weight in a distant band can pull a mark far out, and the centre too.", "Densities of states are of both spins, and are converged to about 5%, except beside narrow peaks and in dips. Those at the Fermi level are averaged over about 0.1 eV, so beside a steep edge they take in its tail.", "The rest of the states lies in shells that aren't named, such as most elements' outer s, or in no orbital, as between the atoms. Most metals' empty p shells aren't projected on, so their neighbours' counts and shares take in part of that weight.", "These states are calculated without spin–orbit coupling, which would split Au 5d."], "structure": {"cell": {"a": 5.531, "b": 3.896, "c": 31.379, "beta": 90.97}, "sites": [["Au", "1a", -0.0058, 0, -0.0015], ["Ge", "1a", 0.0336, 0, 0.7513], ["Ge", "1a", -0.0038, 0, 0.2532], ["Ge", "1a", 0.021, 0, 0.5038], ["Ge", "1a", 0.2395, 0, 0.1887], ["Ge", "1a", 0.2884, 0, 0.8157], ["Ge", "1a", 0.2629, 0, 0.4391], ["Ge", "1a", 0.2866, 0, 0.6881], ["Ge", "1b", 0.4698, 0.5, 0.0654], ["Ge", "1b", 0.4917, 0.5, 0.317], ["Ge", "1b", 0.5374, 0.5, 0.9394], ["Ge", "1b", 0.5509, 0.5, 0.8149], ["Ge", "1b", 0.7583, 0.5, 0.5036], ["Ge", "1b", 0.7349, 0.5, 0.2524], ["Si", "1a", -0.0233, 0, 0.1267], ["Si", "1a", -0.0018, 0, 0.3776], ["Si", "1a", 0.0236, 0, 0.6264], ["Si", "1a", 0.0449, 0, 0.8782], ["Si", "1a", 0.2188, 0, 0.066], ["Si", "1a", 0.2409, 0, 0.3169], ["Si", "1a", 0.2742, 0, 0.5665], ["Si", "1b", 0.5176, 0.5, 0.5668], ["Si", "1b", 0.4903, 0.5, 0.1886], ["Si", "1b", 0.5142, 0.5, 0.4397], ["Si", "1b", 0.5388, 0.5, 0.6888], ["Si", "1b", 0.7479, 0.5, 0.0076], ["Si", "1b", 0.7834, 0.5, 0.751], ["Si", "1b", 0.7339, 0.5, 0.128], ["Si", "1b", 0.7796, 0.5, 0.6272], ["Si", "1b", 0.7564, 0.5, 0.3787], ["Si", "1b", 0.8017, 0.5, 0.8785], ["P", "1a", 0.2747, 0, 0.9385]], "relaxed_in": "r²SCAN", "starting_structure": "a calculated one from the Open Quantum Materials Database"}, "values": {"filled_shells": {"Au 5d": {"electrons_per_atom": 9.5, "centre_eV": -5.44, "lower_mark_eV": -6.8, "upper_mark_eV": -3.5}, "Ge 4s": {"electrons_per_atom": 1.3, "centre_eV": -9.52, "lower_mark_eV": -12.2, "upper_mark_eV": -5.2}, "Ge 4p": {"electrons_per_atom": 2.7, "centre_eV": -3.94, "lower_mark_eV": -9.2, "upper_mark_eV": -1.5}, "Si 3p": {"electrons_per_atom": 2.7, "centre_eV": -4.07, "lower_mark_eV": -9.1, "upper_mark_eV": -1.5}, "P 3p": {"electrons_per_atom": 3.7, "centre_eV": -4.24, "lower_mark_eV": -8.3, "upper_mark_eV": -1.3}}, "states_at_the_fermi_level_per_eV_per_atom": 0.077, "mean_states_per_eV_per_atom_in_ranges_from_the_fermi_level": {"−1.5 to 0 eV": 0.18, "−0.3 to 0 eV": 0.086, "0 to 0.3 eV": 0.082, "0 to 1.5 eV": 0.17}, "shares_at_the_fermi_level_percent": {"Si 3p": 49, "Ge 4p": 14, "Au 5d": 7, "P 3p": 6, "Ge 4s": 6, "the rest": 17}, "states_at_the_fermi_level_per_eV_per_atom_of_its_element": {"Au 5d": 0.17, "Ge 4s": 0.011, "Ge 4p": 0.027, "Si 3p": 0.071, "P 3p": 0.16}}, "ground_state": {"method": "r²SCAN", "program": "our DFT code", "energy_above_hull_meV_per_atom": 44, "magnetic_order": "none"}, "notes_on_the_results": {"notes": ["Within 1.5 eV of the Fermi level the density of states, per eV and atom and averaged over about 0.1 eV, is highest (0.41) at the upper end of that range. Within 1.5 eV of the Fermi level it is lowest (0.051) at +0.50 eV."]}, "run_times": {"this_property": ["Our DFT code, r²SCAN single point with density of states (32 atoms, 189 k-points, 612-point k-mesh for the density of states): 5.7 min on 16 vCPUs (AMD EPYC)."]}}